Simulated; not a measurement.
{"what": "the Si 2p and N 1s XPS lines at a defect", "defect": "a vacancy of O", "place": "2.7 Å into the amorphous Si₄O₅N₂ from interface 2, Si(001) under Si₄O₅N₂", "stack": "Si₄O₅N₂ on Si(001)", "series": ["XPS lines: the O vacancy in a stack of Si₄O₅N₂ on Si(001), by its depth at interface 2, Si(001) under Si₄O₅N₂"], "model": "The clean cell has 236 atoms and is 11.5 × 11.5 Å in the plane. It repeats 18 Å of Si and 11 Å of amorphous Si₄O₅N₂, with no vacuum. In the plane the Si has r²SCAN's lattice constant (a = 5.444 Å). The film is one small, fully bonded network of about 2.4 g/cm³, which stands in for the glass. The channel's atoms with one, two and three bonds to O or N number 4, 4 and 1 at interface 1, and 4, 5 and 3 at interface 2. The cell is one of 48 networks that were annealed by switching bonds under a model of springs, with six H atoms on chosen sorts of site. The learned potential PET-MAD relaxed the lowest, and r²SCAN chose among eight for a low energy, a clean gap, a small field in the channel and a usual density. The cell was aged until 47 anneals and pushes with PET-MAD proposed nothing that r²SCAN put 0.01 eV lower. r²SCAN then relaxed its atoms and its period. A real interface has many local structures, and this is only one.", "method": "XPS binding energies by ΔSCF in VASP 6.6.1, with plane waves to 420 eV and PAW potentials, in the screened hybrid HSE06, the meta-GGA r²SCAN and the GGA PBEsol, each self-consistent. A binding energy is the total energy with one core electron taken from one atom, less the ground state's, with the atoms held. The valence electrons relax about the hole. The hole is spherical and has no spin, and the other core electrons are frozen, so there are no multiplets, spin–orbit splittings, satellites or widths. The structures were relaxed beforehand in our DFT code's HSE06. The runs have the one k-point (¼, ¼, ¼). The electron leaves the cell, and the hole's periodic images are removed by this study's own solution of Komsa and Pasquarello's model, with the layers' calculated optical permittivities. That leaves a lone hole at its nearest interface, with the thick layer on each side going on for ever, and with any layer of under 8.5 Å between them as it is. No layer has free carriers. The defect has the lowest form that a search found near its site, from starts that were built by rule or proposed by learned potentials. It's named as it was built, and its bonds show what it became. Only a few of the added and near atoms have a hole. Most near ones were picked for a bond to an added atom or for the largest change of their potential in our DFT code, so they aren't typical. Each charge has the spin that a search for lower electronic states found in our DFT code, and keeps it with the hole. Of the charges that stayed at the defect, those given are up to three that HSE06 has lowest as the Fermi level crosses the gap of Si, with the one at its top, and the neutral one of a bare O vacancy. None under −4 was tried, and those over +4 only for some impurities and added protons. The defect's own images are removed by that model too, with static permittivities, and its cell is lined up with the clean stack at the far atoms. The PAW files are H, N, O and Si_GW. VASP's warning from BRMIX comes once, as a charged cell's run starts from neutral atoms' densities, and is harmless there. Where mixing didn't settle, a run went on by direct minimisation, and any error from FEXCP is that first try's.", "known_errors": "Against measurements, this study's HSE06 values (r²SCAN's at metals) were off on average by 0.32 eV (28.4%) in 55 shifts of atoms at interfaces or defects (with the right sign in 50 of the 51 of 0.3 eV or more), 0.33 eV (12.1%) in 16 shifts between layers (with the right sign in 16 of the 16 of 0.3 eV or more) and 0.42 eV (42% of a typical shift of 1 eV) in 38 lines counted from another element's or from a metal's Fermi level. Our marks are 25% with nine right signs in ten for each of the first two groups, and 0.5 eV for the third. By those, the first misses. Without GeO₂'s values, whose miss led us to change Ge's PAW file, the first group was 0.29 eV (26.6%) off, and the first misses. 49 more measured values have no calculated one. A measured peak's assignment to a bonding is itself often inferred, and some were measured on another shell, as Ga's and Ge's 3d. Of the shifts in the first two groups, Si's 36 were 0.20 eV (10.8%) off. As a test of the frozen core, HSE06's shifts between gas molecules were set against all-electron ΔSCF in PySCF: Si 2p was, on average over 5 shifts, 0.26 eV (12%) too large; N 1s was, on average over 5 shifts, 0.07 eV (2%) off. In r²SCAN, a cell of twice the area moved six shifts in three clean stacks by up to 0.04 eV (4% of a shift of 1 eV), and a 4 × 4 mesh of k-points by up to 0.01. A shift between two layers includes this model's interface dipole. Its error can only be judged from the band offsets, which have the functional's own error too. Over this study's defects the size checks average 0.02, 0.03 and 0.07 eV at charges 0, ±1 and ±2 (about 9, 3 and 6% of the initial-state changes), though far-reaching forms have none. At ±3 and ±4, where few have one, the correction for the defect's images averages 0.4 eV (25%). No higher charge has one, so those are the least sure. ", "conventions": "A shift is positive where the binding energy is higher, and counts from a layer's mean line in the clean stack: Si 2p from that of the Si and N 1s from that of the amorphous Si₄O₅N₂. A mean line is that of the layer's regular inner atoms, with their mean initial state and the mean screening of up to three of them. A shift's initial-state part is that of the core's Kohn–Sham level in the ground state, and its final-state part is the rest, which comes from how the hole is screened. Each binding energy is calculated as a difference from the same line in a gas, and put on an absolute scale by the measured Si 2p at 107.3 eV in SiH₄ (as given in Ozaki, arXiv:1607.05544, 2016) and N 1s at 405.56 eV in NH₃ (as given in Huang, J. Chem. Theory Comput., 20, 7990, 2024). A shift uses no measured value. The valence edge of Si is its bulk's, at the layer's middle in the clean stack, in each functional's own bands, and a crystal's includes spin–orbit coupling. Its distance from this cell's last filled level is our DFT code's, with r²SCAN's for PBEsol. A measurement from the Fermi level is higher by that level's height over the edge. An IAO charge is an atom's charge in our DFT code's intrinsic atomic orbitals, in HSE06, without the hole. Atoms keep their numbers in the clean stack. A depth counts from the plane that divides two layers, which an interface's own atoms can lie on either side of. Both interfaces are Si(001) under Si₄O₅N₂. Added atoms follow the last. A change is an atom's binding energy with the defect, less its own in the clean stack. Places in Å count from the defect's centre, with z across the layers. A size check is what a cell of twice the area, relaxed again, would add to a line's initial-state part, going by the potential at that atom in our DFT code's HSE06. The values don't include it.", "mean_lines_of_the_clean_stack": [{"line": "Si 2p", "layer": "Si", "inner_atoms": 81, "of_which_a_hole_counts_in_the_mean": 1, "shift_eV": "the zero", "Si 2p binding energy from the valence edge of Si, eV": {"HSE06": 99.16, "r²SCAN": 99.3, "PBEsol": 99.62}, "standard_deviation_of_their_initial_state_shifts_in_PBEsol_eV": 0.12, "slope_of_the_layer's_initial_state_shifts_along_z_in_PBEsol_eV_per_nm": 0.03, "part of the line that is screening by the other layers, in the continuum model, eV": 0.02}, {"line": "Si 2p", "layer": "amorphous Si₄O₅N₂", "inner_atoms": 14, "of_which_a_hole_counts_in_the_mean": 3, "shift_eV": {"HSE06": 3.64, "r²SCAN": 3.76, "PBEsol": 3.39}, "Si 2p binding energy from the valence edge of Si, eV": {"HSE06": 102.8, "r²SCAN": 103.06, "PBEsol": 103.01}, "standard_deviation_of_their_initial_state_shifts_in_PBEsol_eV": 0.24, "slope_of_the_layer's_initial_state_shifts_along_z_in_PBEsol_eV_per_nm": -0.26, "part of the line that is screening by the other layers, in the continuum model, eV": -0.2}, {"line": "N 1s", "layer": "amorphous Si₄O₅N₂", "inner_atoms": 5, "of_which_a_hole_counts_in_the_mean": 3, "shift_eV": "the zero", "N 1s binding energy from the valence edge of Si, eV": {"HSE06": 397.67, "r²SCAN": 397.91, "PBEsol": 398.19}, "standard_deviation_of_their_initial_state_shifts_in_PBEsol_eV": 0.24, "slope_of_the_layer's_initial_state_shifts_along_z_in_PBEsol_eV_per_nm": -0.26, "part of the line that is screening by the other layers, in the continuum model, eV": -0.27}], "the_same_atoms_in_the_clean_stack": [{"atom": "Si181", "place": "1.9 Å into the amorphous Si₄O₅N₂ from interface 2", "bonds_angstrom": {"O228": 1.623, "O216": 1.641, "N130": 1.751, "N142": 1.754}, "iao_charge": 1.67, "Si 2p shift, eV": {"HSE06": 3.35, "r²SCAN": 3.46, "PBEsol": 3.11}, "parts_of_PBEsol's_shift_eV": {"initial_state": 1.56, "final_state": 1.55}}, {"atom": "Si183", "place": "4.0 Å into the amorphous Si₄O₅N₂ from interface 2", "bonds_angstrom": {"O216": 1.617, "O198": 1.619, "O209": 1.631, "O186": 1.659}, "iao_charge": 1.84, "Si 2p shift, eV": {"HSE06": 4.12, "r²SCAN": 4.24, "PBEsol": 3.83}, "parts_of_PBEsol's_shift_eV": {"initial_state": 1.77, "final_state": 2.06}}, {"atom": "N142", "place": "0.1 Å into the amorphous Si₄O₅N₂ from interface 2", "bonds_angstrom": {"Si1": 1.728, "Si181": 1.754, "Si6": 1.763}, "bond_angles_degrees": [117, 119, 124], "iao_charge": -1.06, "N 1s shift, eV": {"HSE06": -0.73, "r²SCAN": -0.74, "PBEsol": -0.71}, "parts_of_PBEsol's_shift_eV": {"initial_state": 0.18, "final_state": -0.89}}], "with_the_defect": [{"charge": "0", "net_spin_moment_mu_B": 0, "Fermi levels at which our DFT code's HSE06 has it lowest of the charges that stayed at the defect, in eV over the valence edge of Si where that layer comes nearest, in a gap of 1.13 eV": [0.0], "place": "2.7 Å into the amorphous Si₄O₅N₂ from interface 2", "new_bonds_angstrom": {"Si181–Si183": 2.55}, "atoms_with_a_hole": [{"atom": "Si181", "which": "1.4 Å from the defect's centre", "place": "2.0 Å into the amorphous Si₄O₅N₂ from interface 2", "bonds_angstrom": {"O228": 1.643, "N130": 1.771, "N142": 1.793, "Si183": 2.555}, "iao_charge": 1.22, "Si 2p shift, eV": {"HSE06": 2.94, "r²SCAN": 2.98, "PBEsol": 2.71}, "parts_of_PBEsol's_shift_eV": {"initial_state": 1.62, "final_state": 1.09}, "change_eV": {"HSE06": -0.41, "r²SCAN": -0.48, "PBEsol": -0.4}, "parts_of_PBEsol's_change_eV": {"initial_state": 0.06, "final_state": -0.46}, "size_check_eV": -0.02}, {"atom": "Si183", "which": "1.3 Å from the defect's centre", "place": "3.8 Å into the amorphous Si₄O₅N₂ from interface 2", "bonds_angstrom": {"O198": 1.638, "O209": 1.662, "O186": 1.681, "Si181": 2.555}, "iao_charge": 1.37, "Si 2p shift, eV": {"HSE06": 3.37, "r²SCAN": 3.42, "PBEsol": 3.11}, "parts_of_PBEsol's_shift_eV": {"initial_state": 1.72, "final_state": 1.39}, "change_eV": {"HSE06": -0.76, "r²SCAN": -0.82, "PBEsol": -0.72}, "parts_of_PBEsol's_change_eV": {"initial_state": -0.05, "final_state": -0.67}, "size_check_eV": -0.01}, {"atom": "N142", "which": "2.6 Å from the defect's centre", "place": "0.3 Å into the amorphous Si₄O₅N₂ from interface 2", "bonds_angstrom": {"Si1": 1.737, "Si6": 1.775, "Si181": 1.793}, "bond_angles_degrees": [114, 119, 126], "iao_charge": -1.03, "N 1s shift, eV": {"HSE06": -0.68, "r²SCAN": -0.69, "PBEsol": -0.66}, "parts_of_PBEsol's_shift_eV": {"initial_state": 0.39, "final_state": -1.05}, "change_eV": {"HSE06": 0.05, "r²SCAN": 0.05, "PBEsol": 0.04}, "parts_of_PBEsol's_change_eV": {"initial_state": 0.21, "final_state": -0.17}, "size_check_eV": 0.0}], "near_atoms_angstrom": {"Si183": [0.5, -0.68, -1.05], "Si181": [0.39, 1.18, 0.7], "O228": [-0.6, 2.36, 0.11], "O198": [1.8, -1.56, -0.58], "O209": [-0.6, -1.81, -1.58], "O186": [0.89, 0.2, -2.43], "N142": [0.15, 0.91, 2.45], "N130": [2.09, 1.67, 0.61], "O225": [-2.35, 0.81, 2.04], "Si177": [2.86, -2.03, 0.56], "Si156": [3.05, 0.79, 1.79], "O200": [-3.09, -1.44, -1.48], "Si1": [-1.36, 1.01, 3.31], "O210": [-3.65, 0.81, -0.15], "O220": [3.47, -0.69, 1.24], "Si155": [-2.02, -2.56, -1.92], "Si6": [1.58, 0.77, 3.5]}, "PBEsol's initial-state changes of the near atoms' lines, with no hole, eV": {"Si183 2p": -0.05, "Si181 2p": 0.06, "O228 1s": 0.17, "O198 1s": 0.04, "O209 1s": -0.01, "O186 1s": -0.03, "N142 1s": 0.21, "N130 1s": 0.1, "O225 1s": 0.04, "Si177 2p": 0.01, "Si156 2p": 0.0, "O200 1s": -0.07, "Si1 2p": 0.1, "O210 1s": -0.01, "O220 1s": -0.02, "Si155 2p": 0.09, "Si6 2p": 0.04}}], "agreement_of_the_functionals_on_the_changes": {"margin": 0.1, "all methods": {"on_each_atom's_sign": {"agree": 2, "disagree": 0, "too_close_to_tell": 1}, "on_each_pair's_order": {"agree": 3, "disagree": 0}}, "r²SCAN against HSE06": {"on_each_atom's_sign": {"agree": 2, "disagree": 0, "too_close_to_tell": 1}, "on_each_pair's_order": {"agree": 3, "disagree": 0}, "mean_difference": -0.0433, "mean_absolute_difference_as_percent_of_the_mean_size": 10.7, "mean_absolute_difference_in_changes_between_atoms_as_percent_of_their_mean_size": 8.6}, "PBEsol against HSE06": {"on_each_atom's_sign": {"agree": 2, "disagree": 0, "too_close_to_tell": 1}, "on_each_pair's_order": {"agree": 3, "disagree": 0}, "mean_difference": 0.0133, "mean_absolute_difference_as_percent_of_the_mean_size": 4.9, "mean_absolute_difference_in_changes_between_atoms_as_percent_of_their_mean_size": 6.2}}, "median minutes for one hole on 32 CPUs, with each functional starting from the last one's orbitals": {"PBEsol": 3.6, "r²SCAN": 3.8, "HSE06": 15.9}, "run_times": ["single points of the ground state in VASP, in PBEsol, then r²SCAN, then HSE06, 2 runs (235 to 236 atoms): 1,782 to 2,442 s each on 32 vCPUs (AMD EPYC).", "single points with a core hole in VASP, in PBEsol, then r²SCAN, then HSE06, 13 runs (235 to 236 atoms): 1,089 to 2,112 s each on 32 vCPUs (AMD EPYC, Intel Xeon)."]}